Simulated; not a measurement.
{"formula": "Ca2La2Ir", "space_group": "P4/mmm", "property": "Bader charges", "method": {"name": "r²SCAN, with Bader's analysis of the density", "program": "our DFT code", "known_error": "In our tests on over 100 crystals, our DFT code's and VASP's mean charges of an element differed by 0.01 e in the median, and by about 0.3 e at most, in perchlorates, where our DFT code's match a calculation with all the electrons."}, "notes": ["Sites are numbered by element in the order of the structure's list, and are given only where an element's atoms differ by 0.05 e or more.", "A Bader charge is not an oxidation state: in a salt it's usually smaller, and in an alloy it also counts how the atoms share the space.", "Our own script averages the atoms' charges, and gives any maximum of the density on a bond between two like atoms of a non-metal or metalloid to those atoms.", "Electrons between the atoms, as in an electride, count as an atom's unless the density has a maximum there.", "The values leave out spin–orbit coupling."], "values": {"mean_charges_e": {"Ca": 0.69, "La": 0.64, "Ir": -2.66}, "charges_of_unlike_sites_e": {"Ca1": 1.24, "Ca2": 0.15}, "mean_basin_volumes_Å3": {"Ca": 30.2, "La": 39.2, "Ir": 46.4}}, "structure": {"cell": {"a": 5.61, "c": 5.886}, "sites": [["Ca", "1a", 0, 0, 0], ["Ca", "1c", 0.5, 0.5, 0], ["La", "2e", 0, 0.5, 0.5], ["Ir", "1b", 0, 0, 0.5]], "relaxed_in": "r²SCAN", "starting_structure": "a calculated one from the Alexandria database"}, "ground_state": {"method": "r²SCAN", "program": "our DFT code", "energy_above_hull_meV_per_atom": 33, "magnetic_order": "none"}, "run_times": {"this_property": ["Our DFT code, r²SCAN single point with Bader charges (5 atoms, 490 k-points): 18 s on 4 vCPUs (Intel Xeon)."]}}